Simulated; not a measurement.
{"formula": "RbCuS", "space_group": "Pnma", "property": "relaxed structure and formation energy", "method": {"name": "r²SCAN+rVV10", "program": "dft"}, "notes": ["A learned potential took the relaxation's first steps, and DFT finished it. No distortion of lower symmetry was looked for, except any that an order of spins or orbitals brings, so the crystal may be unstable against one.", "The hull is built from a list of measured and predicted phases of these elements, in the same method. Most of those were relaxed by a learned potential and then loosely by DFT, which in a few left the potential's cell as it was.", "In our tests the cohesive energies of 22 transition metals missed by 0.4 eV per atom on average, and a compound carries its elements' errors in proportion.", "The formation energy is relative to bcc Rb, fcc Cu and orthorhombic S₈.", "r²SCAN+rVV10 puts Cu's and Ag's filled d levels too high, so such a compound's gap is typically 0.6 to 1.1 eV too narrow, and can close."], "structure": {"cell": {"a": 11.199, "b": 5.297, "c": 6.427}, "sites": [["Rb", "4c", 0.1579, 0.25, 0.4817], ["Cu", "4a", 0, 0, 0], ["S", "4c", 0.4178, 0.25, 0.718]], "relaxed_in": "r²SCAN+rVV10", "before_relaxation": {"source": "a calculated one, made by putting other elements into a structure from the Materials Project or the Crystallography Open Database and relaxing it with the learned potential PET-OMat", "space_group": "Pnma", "cell": {"a": 11.165, "b": 5.511, "c": 6.454}, "sites": [["Rb", "4c", 0.1557, 0.25, 0.4678], ["Cu", "4a", 0, 0, 0], ["S", "4c", 0.4186, 0.25, 0.7146]]}}, "values": {"formation_energy_eV_per_atom": -0.826, "energy_above_hull_meV_per_atom": 29, "cohesive_energy_eV_per_atom": 3.51, "band_gap_eV": 1.88, "gap_is_direct": true, "least_direct_gap_eV": 1.88, "density_g_per_cm3": 3.15, "volume_Å3_per_atom": 31.78, "magnetic_order": "none", "dimensions_of_bonding": 3, "is_polar": false, "nearest_neighbours_Å": {"Cu–S": 2.14, "Rb–S": 3.26}, "neighbours": {"Rb": "4 S (2 at 3.26, 1 at 3.28 and 1 at 3.31 Å) [RbS₄, with angles of 95, 109, 117 and 118°]", "Cu": "2 S at 2.14 Å (180° apart) and 2 Cu at 2.65 Å", "S": "2 Cu at 2.14 Å (77° apart) and 4 Rb (2 at 3.26, 1 at 3.28 and 1 at 3.31 Å) [SCu₂Rb₄ octahedron, angles 77 to 109°]"}, "shortest_distances_of_other_pairs_Å": {"Rb–Cu": 3.8}, "lowest_mixture_of_other_formulas": [{"formula": "Rb3Cu4S4", "space_group": "Pbam", "share_of_atoms": 0.611, "formation_energy_eV_per_atom": -0.8, "structure_is_by_analogy": true}, {"formula": "Rb3CuS2", "space_group": "R-3c", "share_of_atoms": 0.333, "formation_energy_eV_per_atom": -1.062, "structure_is_by_analogy": true}, {"formula": "Cu", "share_of_atoms": 0.056}], "energy_above_that_mixture_meV_per_atom": 17}, "notes_on_the_results": {"notes": ["The crystal lies 29 meV per atom above another structure of this formula, one from OQMD in space group Cmcm. That structure has a formation energy of −0.855 eV per atom and 29.1 Å³ per atom, and is listed with 6 atoms in its primitive cell. On its own mesh of k-points, that structure's gap is 1.8 eV in r²SCAN+rVV10.", "The relaxed crystal is itself among the listed phases, one built by analogy with a form of KCuS.", "No moments survive from a start with parallel spins.", "The band gap is direct, at Γ."], "on_the_method": {"known_error": "On compounds with a large volume per atom in our tests, it missed measured formation enthalpies by 0.06 eV per atom and volumes by 1.7% on average. Its competing phases and elements may have used any of our builds. Put on one zero, their energies agreed within 0.13 meV per atom in nine of ten, but about one magnetic run in fifty ended in another state."}}, "run_times": {"relaxation_and_ground_state": ["r²SCAN+rVV10 single point, 2 runs (12 atoms): 18 s (24 k-points, spin-polarised) and 19 s (108 k-points) on 4 vCPUs (Intel Xeon).", "r²SCAN+rVV10 relaxation (12 atoms, 24 k-points, 5 steps): 29 s on 4 vCPUs (Intel Xeon).", "r²SCAN+rVV10 single point with band energies (12 atoms, 24 k-points, bands at 54 k-points): 19 s on 16 vCPUs (Intel Xeon).", "r²SCAN+rVV10 single point with band energies (12 atoms, 24 k-points, bands at 4 k-points): 15 s on 4 vCPUs (Intel Xeon).", "Together these used 10 vCPU-minutes."]}}